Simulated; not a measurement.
{"formula": "HgIn4Se3", "space_group": "Pmn2_1", "property": "plasma frequency and Fermi velocity", "method": {"name": "r²SCAN+rVV10", "program": "The DFT code and BoltzTraP2 26.3.1", "known_error": "In our tests on 28 metals, its plasma frequencies missed the measured ones by 13% in the median and were mostly too high, most of all in the magnets Fe and FeSn, at 1.7 and 2.6 times the measured."}, "caution": "Some of these results are doubtful; see the notes after them.", "values": {"plasma_frequency_eV": null, "rms_fermi_velocity_1e5_m_per_s": null, "resistivity_times_mean_free_path_1e-16_ohm_m2": null}, "structure": {"cell": {"a": 9.119, "b": 8.086, "c": 6.993}, "sites": [["Hg", "2a", 0, 0.1376, 0], ["In", "2a", 0, 0.1514, 0.3995], ["In", "2a", 0, 0.8123, 0.9305], ["In", "4b", 0.2366, 0.3299, 0.9349], ["Se", "2a", 0, 0.7909, 0.5424], ["Se", "4b", 0.2468, 0.6503, 0.0407]], "relaxed_in": "r²SCAN+rVV10", "starting_structure": "a calculated one from the Alexandria database"}, "ground_state": {"method": "r²SCAN+rVV10", "program": "dft", "energy_above_hull_meV_per_atom": 124, "magnetic_order": "none"}, "notes_on_the_results": {"notes": ["BoltzTraP2 interpolated the bands from 3408 irreducible k-points. The sums over the Fermi surface are at 300 K, without spin–orbit coupling. The plasma frequency is Drude's, unscreened. All electrons are taken to have one mean free path λ, which isn't calculated. Correlations that make electrons heavier are left out. The figures below failed a check, so they are only a guide, and aren't given as values.", "The plasma frequency is 0.37 eV along a, 0.23 along b and 0.21 along c, with a root mean square of 0.28. The root-mean-square velocity is 2.99 × 10⁵ m/s. On their own k-mesh, these sums have 0.011 states per eV and atom at the Fermi level.", "The resistivity times λ is 1200 × 10⁻¹⁶ Ω m² along a, 3500 along b and 3500 along c, with a harmonic mean of 2200. A product of over 999 isn't given as a value, since it is only rough, and the k-mesh's noise can make it far too low.", "With under 0.02 states per eV and atom at the Fermi level the sums are unsure, since the k-meshes may miss or misjudge such small pockets of carriers.", "The remaining notes are on the crystal's structure and ground state.", "The ground state's bands, in r²SCAN+rVV10, touch or overlap only slightly, and that functional can close a real gap."]}, "run_times": {"this_property": ["r²SCAN+rVV10 single point with band energies, 12 runs (16 atoms, 96 k-points): from 28 s (bands at 39 k-points) to 5.8 min (bands at 1,704 k-points) on 16 vCPUs (AMD EPYC), summing to 28 min.", "BoltzTraP2, band interpolation and Boltzmann transport, 5 runs (16 atoms, 4 bands): from 2 s (84 irreducible k-points) to 10 s (1,280 irreducible k-points) on 4 vCPUs (AMD EPYC), summing to 20 s.", "BoltzTraP2, band interpolation and Boltzmann transport (16 atoms, 4 bands, 3,408 irreducible k-points): 49 s on 32 vCPUs (AMD EPYC).", "Together these used 8.0 vCPU-hours."]}}